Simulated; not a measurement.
{"material": "amorphous SiO₂/largely crystalline HfO₂ with an oxide layer of Mo", "family": "dipole layers between amorphous silica and largely crystalline hafnia", "design": {"dopant": "Mo", "codopant": null, "share": 50}, "added_cations_1e14_per_cm2": {"Mo": 7.26}, "method": "Learned potentials made this structure. NEP89 quenched the two films, and PET-MAD relaxed them, and then, with every mass set to 25 u, melted the middle of the stack at 5000 K, held it at 3200 K for 4.5 ps, cooled it to 1400 K in 9 ps and then to 100 K, and relaxed it. r²SCAN at 500 eV (PAW, Γ point, dipole correction) then relaxed it for up to 12 steps, towards 0.12 eV/Å. Atoms tagged 0 stayed where the potentials put them, and those tagged 2 moved as one body. The undoped stacks' and crystalline oxides' values were calculated beforehand in the DFT code, with the same PAW files. A threshold shift is the vacuum step of a blank, which is the same stack with a layer of HfO₂, less this stack's.", "check_against_measurements": "This method missed its check: for six elements, differences between mean shifts were 0.32 V off, where 0.25 was allowed and predicting no change gives 0.44. That supports a large change's direction, and not its size. The other quantities are unchecked. No measured shift was compared for Mo.", "limits": "There is no silicon channel, gate metal or fixed charge, and the layer was put at the interface by hand. The potentials have no explicit long-range electrostatics. PET-MAD's energies favour large dipoles more than r²SCAN's do, so it probably exaggerates differences between layers. The slab's free faces can set its gap. The melt's height is fixed by an assumed volume for each oxide, which the added thickness mostly repeats.", "note": "This is one small glass. Its step scatters from glass to glass by 0.6 to 1.2 V, depending on the layer, so only the mean of many is a prediction. A state's shares are as the DFT code divides it among the atoms, and another division would give other shares.", "zero_of_the_shifts": "The blank only adds HfO₂ to HfO₂, which should shift nothing, yet its vacuum step lies 0.26 ± 0.05 V from that of the stack with no layer, for an unknown cause. So the zero of these shifts is unsure by about that much, and those from the blank were mostly more negative than the measured ones. This layer's mean shift is negative from the blank and positive from the stack with no layer, so the calculation doesn't show which way it moves a threshold.", "threshold_shift_of_all_cells_V": {"mean": -0.252, "standard_error": 0.083, "cells": 124, "mean_from_the_stack_with_no_layer": 0.008}, "r2SCAN": {"vacuum_step_hafnia_less_silica_eV": -0.093, "slab_gap_eV": 0.969, "highest_filled_state_shares": {"Si": 0.0, "O": 0.95, "Hf": 0.05, "Mo": 0.0}, "lowest_empty_state_shares": {"Si": 0.02, "O": 0.36, "Hf": 0.0, "Mo": 0.61}, "threshold_shift_V": -1.748, "largest_force_left_eV_per_angstrom": 0.1, "dopants": {"Mo": {"effective_coordination_number": 4.2, "oxygen_bond_angstrom": 1.804, "share_of_its_oxygens_on_Si": 0.28, "share_of_its_oxygens_on_Hf": 0.47}}, "Si_O_Si_bridges": 43, "oxygens_on_one_Si": 10, "O_O_bonds": 0}, "structure_from_the_learned_potentials": {"cell_angstrom": [10.5, 10.5, 31.0], "elements": "Si O O O O Si Si O O O Si O Si O O Si Si O Si Si O O O O O O O Si O O Si O O O O O O O Si O Si Si O O Si O Si O O O O Si O O O O Si O O O Si O O Si O O Si O O Si Si Si O O O O Hf O O Hf Hf O O O O O Hf O O O O O Hf O O O Hf O O O O O O Hf O O Hf Hf Hf O O O O O Hf O O Hf Hf Hf O O Hf O O Hf O O O O Hf Hf O O Hf O Hf O Hf Hf O Hf Hf O Mo O O O Mo O O O O Mo O O O Mo O Mo O O O O Mo O O O O O Mo Mo O O O O", "tags": "11111010010010001101010101001101001111001001101010010010000111100101101111211121121112111212112221221111212212122111111222222121212211222212222211111111111111111111111111111111", "positions_angstrom": [[0.921, 0.406, 15.845], [3.393, 8.823, 18.792], [3.011, 8.928, 11.286], [0.206, 8.877, 11.272], [10.455, 3.275, 17.921], [1.683, 9.349, 6.006], [9.143, 6.923, 9.65], [3.358, 4.165, 8.602], [4.925, 0.256, 5.764], [8.486, 8.307, 10.206], [9.61, 0.079, 6.191], [5.833, 0.377, 8.231], [3.34, 2.664, 11.62], [0.012, 7.313, 8.883], [5.95, 8.423, 5.434], [5.747, 9.278, 8.501], [8.892, 2.036, 9.977], [1.862, 2.587, 12.308], [7.364, 8.308, 6.279], [8.248, 1.143, 12.505], [2.105, 6.207, 7.85], [0.166, 4.569, 12.567], [8.967, 1.576, 6.013], [9.751, 1.667, 12.928], [4.511, 8.769, 7.555], [5.431, 8.982, 10.034], [7.072, 8.589, 7.862], [4.584, 9.181, 5.961], [8.398, 10.042, 12.199], [4.51, 1.977, 12.486], [1.116, 0.447, 8.311], [9.49, 0.495, 10.138], [8.209, 4.13, 6.703], [3.106, 8.949, 5.283], [8.549, 5.554, 13.897], [5.218, 9.981, 12.428], [7.814, 2.038, 11.2], [6.944, 1.252, 13.465], [8.014, 2.541, 6.935], [8.266, 6.064, 8.603], [9.263, 9.548, 10.918], [0.682, 6.831, 7.478], [0.907, 7.991, 6.4], [1.505, 0.159, 12.489], [5.377, 0.857, 13.25], [1.533, 2.036, 8.296], [0.885, 1.523, 13.095], [8.243, 2.182, 8.507], [1.426, 5.036, 10.169], [2.145, 10.183, 7.318], [6.48, 2.259, 6.527], [1.598, 9.706, 11.196], [10.131, 0.107, 7.748], [10.202, 5.732, 6.822], [7.841, 2.084, 17.387], [7.892, 6.78, 6.109], [8.597, 5.654, 7.053], [3.987, 2.076, 7.336], [8.492, 9.428, 5.871], [9.482, 5.873, 10.821], [0.039, 4.644, 10.941], [3.789, 6.303, 10.033], [9.957, 3.246, 10.29], [5.31, 1.259, 6.968], [0.48, 10.253, 5.312], [3.42, 2.117, 10.092], [3.064, 2.584, 8.534], [1.552, 10.439, 9.772], [4.698, 0.678, 14.702], [2.675, 5.5, 9.169], [4.624, 8.882, 11.426], [10.209, 5.344, 13.912], [2.371, 0.341, 16.608], [2.738, 5.867, 19.909], [1.961, 9.312, 23.903], [7.967, 9.848, 17.956], [0.31, 9.464, 20.501], [3.849, 0.158, 22.092], [8.96, 9.312, 23.902], [7.212, 4.255, 20.405], [1.922, 6.815, 21.584], [3.711, 8.985, 25.716], [3.547, 8.118, 21.614], [4.933, 0.444, 19.903], [3.696, 2.687, 21.913], [1.957, 1.339, 23.702], [0.029, 4.178, 20.104], [0.372, 5.414, 21.832], [1.997, 3.26, 20.107], [5.46, 4.06, 23.902], [5.445, 8.596, 20.355], [8.961, 4.064, 23.905], [7.251, 9.425, 20.088], [6.809, 7.601, 18.496], [3.71, 1.293, 25.656], [0.209, 6.545, 25.666], [3.712, 10.424, 24.185], [7.102, 5.46, 22.062], [7.21, 6.544, 25.661], [1.961, 4.063, 23.9], [1.349, 7.861, 19.886], [7.159, 0.108, 21.997], [0.237, 8.025, 22.041], [3.76, 4.201, 20.52], [0.213, 3.734, 25.715], [7.263, 7.951, 21.74], [5.46, 7.839, 25.292], [0.209, 10.426, 24.186], [5.478, 6.98, 21.654], [7.209, 3.734, 25.717], [7.226, 2.756, 21.894], [0.209, 8.987, 25.715], [8.958, 1.34, 23.705], [8.838, 3.099, 19.984], [2.27, 7.01, 18.26], [3.967, 8.552, 15.77], [3.769, 5.486, 22.108], [8.875, 1.57, 21.446], [9.012, 6.956, 21.604], [8.96, 7.84, 25.292], [8.961, 6.591, 23.708], [3.712, 6.543, 25.664], [5.46, 2.588, 25.291], [5.458, 1.339, 23.705], [0.21, 1.293, 25.658], [5.517, 1.612, 21.586], [7.208, 8.985, 25.716], [0.987, 8.45, 17.393], [5.458, 6.587, 23.708], [9.05, 8.554, 20.155], [8.96, 2.588, 25.291], [1.959, 7.841, 25.295], [10.0, 0.687, 19.669], [5.445, 3.16, 20.129], [0.211, 5.178, 24.192], [5.461, 9.31, 23.899], [3.711, 5.177, 24.19], [7.211, 1.292, 25.662], [1.878, 1.724, 21.597], [7.211, 5.175, 24.19], [1.959, 6.591, 23.711], [1.96, 2.588, 25.287], [7.212, 10.426, 24.188], [3.71, 3.734, 25.715], [6.891, 5.182, 14.605], [0.758, 5.492, 18.488], [4.198, 6.272, 17.721], [0.602, 9.493, 15.041], [4.074, 10.207, 16.156], [0.371, 6.799, 14.114], [6.258, 5.224, 10.595], [1.55, 6.312, 16.347], [7.604, 0.913, 19.827], [3.798, 9.629, 20.331], [5.507, 5.766, 19.998], [4.993, 7.427, 12.062], [0.159, 0.229, 22.088], [8.769, 0.889, 18.12], [9.255, 7.467, 16.21], [4.909, 5.666, 11.46], [6.401, 6.187, 16.007], [3.738, 4.257, 11.681], [5.234, 10.412, 17.351], [1.128, 1.54, 14.69], [0.36, 7.789, 15.828], [10.222, 0.695, 16.86], [0.119, 2.733, 21.683], [2.403, 3.697, 16.809], [10.492, 4.408, 15.22], [2.098, 0.105, 20.278], [5.974, 6.182, 18.006], [0.869, 4.386, 16.915], [6.907, 3.605, 15.133], [6.9, 4.7, 18.239], [5.683, 5.253, 13.267], [8.906, 5.586, 20.155]]}, "structure_after_r2SCAN": {"cell_angstrom": [10.5, 10.5, 31.0], "elements": "Si O O O O Si Si O O O Si O Si O O Si Si O Si Si O O O O O O O Si O O Si O O O O O O O Si O Si Si O O Si O Si O O O O Si O O O O Si O O O Si O O Si O O Si O O Si Si Si O O O O Hf O O Hf Hf O O O O O Hf O O O O O Hf O O O Hf O O O O O O Hf O O Hf Hf Hf O O O O O Hf O O Hf Hf Hf O O Hf O O Hf O O O O Hf Hf O O Hf O Hf O Hf Hf O Hf Hf O Mo O O O Mo O O O O Mo O O O Mo O Mo O O O O Mo O O O O O Mo Mo O O O O", "tags": "11111010010010001101010101001101001111001001101010010010000111100101101111211121121112111212112221221111212212122111111222222121212211222212222211111111111111111111111111111111", "positions_angstrom": [[1.064, 0.277, 15.823], [3.62, 8.698, 18.711], [3.034, 8.916, 11.257], [0.224, 8.834, 11.23], [10.735, 3.092, 17.837], [1.683, 9.349, 6.006], [9.15, 6.905, 9.659], [3.358, 4.165, 8.602], [4.925, 0.256, 5.764], [8.485, 8.282, 10.215], [9.61, 0.079, 6.191], [5.833, 0.377, 8.231], [3.376, 2.627, 11.618], [0.012, 7.313, 8.883], [5.95, 8.423, 5.434], [5.747, 9.278, 8.501], [8.904, 2.009, 9.973], [1.91, 2.524, 12.312], [7.364, 8.308, 6.279], [8.289, 1.117, 12.521], [2.105, 6.207, 7.85], [0.224, 4.5, 12.522], [8.967, 1.576, 6.013], [9.79, 1.644, 12.943], [4.511, 8.769, 7.555], [5.448, 8.966, 10.027], [7.072, 8.589, 7.862], [4.584, 9.181, 5.961], [8.448, 10.018, 12.209], [4.564, 1.944, 12.457], [1.116, 0.447, 8.311], [9.488, 0.462, 10.116], [8.209, 4.13, 6.703], [3.106, 8.949, 5.283], [8.654, 5.415, 13.887], [5.253, 9.952, 12.408], [7.848, 2.01, 11.211], [6.976, 1.213, 13.464], [8.014, 2.541, 6.935], [8.266, 6.064, 8.603], [9.28, 9.52, 10.915], [0.682, 6.831, 7.478], [0.907, 7.991, 6.4], [1.497, 0.109, 12.467], [5.41, 0.821, 13.248], [1.533, 2.036, 8.296], [0.925, 1.475, 13.108], [8.243, 2.182, 8.507], [1.417, 5.011, 10.129], [2.145, 10.183, 7.318], [6.48, 2.259, 6.527], [1.612, 9.673, 11.176], [10.131, 0.107, 7.748], [10.202, 5.732, 6.822], [8.021, 1.932, 17.311], [7.892, 6.78, 6.109], [8.597, 5.654, 7.053], [3.987, 2.076, 7.336], [8.492, 9.428, 5.871], [9.494, 5.84, 10.812], [0.051, 4.608, 10.916], [3.759, 6.297, 10.06], [9.977, 3.212, 10.259], [5.31, 1.259, 6.968], [0.48, 10.253, 5.312], [3.436, 2.1, 10.079], [3.064, 2.584, 8.534], [1.558, 10.426, 9.76], [4.724, 0.62, 14.686], [2.675, 5.5, 9.169], [4.643, 8.854, 11.421], [10.319, 5.253, 13.897], [2.5, 0.267, 16.613], [2.998, 5.721, 19.823], [2.214, 9.162, 23.823], [8.113, 9.692, 17.905], [0.555, 9.322, 20.41], [4.069, 0.024, 22.001], [9.212, 9.162, 23.821], [7.478, 4.084, 20.32], [2.169, 6.667, 21.513], [3.964, 8.835, 25.636], [3.795, 7.98, 21.552], [5.219, 0.247, 19.844], [3.961, 2.544, 21.834], [2.21, 1.189, 23.621], [0.289, 4.01, 20.03], [0.632, 5.269, 21.739], [2.261, 3.094, 20.03], [5.713, 3.91, 23.821], [5.684, 8.391, 20.258], [9.214, 3.914, 23.825], [7.478, 9.256, 20.049], [7.104, 7.418, 18.454], [3.963, 1.143, 25.576], [0.462, 6.395, 25.586], [3.965, 10.274, 24.105], [7.333, 5.306, 21.967], [7.463, 6.394, 25.581], [2.214, 3.913, 23.82], [1.6, 7.71, 19.816], [7.402, -0.051, 21.928], [0.494, 7.882, 21.965], [4.014, 4.042, 20.44], [0.466, 3.584, 25.635], [7.512, 7.795, 21.666], [5.713, 7.689, 25.211], [0.462, 10.276, 24.106], [5.733, 6.814, 21.59], [7.462, 3.584, 25.637], [7.49, 2.606, 21.807], [0.462, 8.837, 25.634], [9.211, 1.19, 23.625], [9.1, 2.934, 19.89], [2.512, 6.863, 18.191], [4.034, 8.466, 15.671], [4.024, 5.337, 22.022], [9.148, 1.412, 21.377], [9.274, 6.808, 21.523], [9.212, 7.69, 25.212], [9.214, 6.441, 23.627], [3.964, 6.393, 25.583], [5.712, 2.438, 25.211], [5.711, 1.189, 23.625], [0.463, 1.143, 25.578], [5.782, 1.461, 21.504], [7.461, 8.835, 25.636], [1.204, 8.319, 17.353], [5.711, 6.437, 23.628], [9.293, 8.399, 20.089], [9.213, 2.438, 25.211], [2.212, 7.691, 25.215], [10.219, 0.527, 19.584], [5.702, 3.002, 20.044], [0.464, 5.028, 24.112], [5.714, 9.16, 23.819], [3.964, 5.027, 24.11], [7.464, 1.142, 25.582], [2.151, 1.561, 21.522], [7.464, 5.025, 24.11], [2.212, 6.441, 23.63], [2.213, 2.438, 25.207], [7.464, 10.276, 24.108], [3.963, 3.584, 25.635], [6.976, 5.079, 14.547], [1.009, 5.33, 18.413], [4.445, 6.169, 17.634], [0.813, 9.375, 14.995], [4.184, 10.093, 16.143], [0.501, 6.694, 14.064], [6.226, 5.204, 10.521], [1.763, 6.195, 16.271], [7.824, 0.768, 19.782], [4.047, 9.456, 20.275], [5.741, 5.605, 19.913], [5.004, 7.4, 12.048], [0.41, 0.081, 22.001], [8.916, 0.732, 18.08], [9.463, 7.34, 16.193], [4.925, 5.633, 11.465], [6.59, 6.105, 15.934], [3.75, 4.225, 11.67], [5.416, 10.229, 17.274], [1.206, 1.449, 14.69], [0.561, 7.67, 15.796], [10.349, 0.516, 16.819], [0.38, 2.583, 21.601], [2.633, 3.598, 16.65], [10.657, 4.297, 15.166], [2.348, -0.048, 20.196], [6.211, 6.033, 17.988], [1.088, 4.247, 16.835], [6.93, 3.512, 15.104], [7.132, 4.542, 18.133], [5.741, 5.203, 13.198], [9.162, 5.418, 20.085]]}, "run_times": ["melt and quench of 2 cells with the learned potential PET-MAD, 64 runs (176 atoms): 2,245 to 7,920 s each on 4 vCPUs (AMD EPYC, Intel Xeon).", "r²SCAN relaxation, 128 runs (176 atoms): 134 to 1,519 s each on 16 vCPUs (AMD EPYC, Intel Xeon).", "HSE06 single point, 4 runs (176 atoms): 613 to 1,022 s each on 16 vCPUs (AMD EPYC, Intel Xeon)."]}